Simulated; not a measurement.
{"formula": "Sr2Al6O11", "space_group": "Pnnm", "property": "point defect", "of": {"defect": "F on O's site", "site": ["O", "8h", 0.1773, 0.5482, 0.1583]}, "method": {"name": "r²SCAN supercell at one k-point, searched from several starting structures in PBEsol, corrected for its size, and set against HSE06's band edges, with the energies of the states that are stable or nearly so from a larger supercell of 304 atoms", "program": "VASP 6.6.1, with our DFT code for the band edges and the permittivity, and pydefect 0.10.1 for the correction", "known_error": "Twenty donors' levels were 0.15 eV from measured ones on average, but the seven deeper than 0.1 eV were 0.4 off and the worst 1.4; formation energies were 0.5 eV off for Schottky and Frenkel pairs, nearly all in halides, and a like calculation of neutral oxygen vacancies was 0.8 eV off; those tests had no larger supercell."}, "notes": ["Only the nearest neighbours are listed, so longer bonds may be left out. An element's sites are numbered in the order in which the structure lists them. HSE06 often makes so wide a gap too narrow, by a few tenths of an eV or, in the widest, by over 2 eV, so levels may lie further from one edge or both than is given, and one just inside the true gap may be missed. The edges' error also passes into the formation energies of charged states, and of those with a shallow or localised carrier.", "The remaining notes are on the crystal's structure and ground state.", "The gap in r²SCAN is typically 20 to 30% too narrow, by our tests."], "caution": "Some of these results are doubtful; see the notes after them.", "values": {"host_band_gap_eV": 5.93, "stable_charges": [1, -1], "further_charges_may_be_stable": true, "transition_levels": [{"charges": "+1/-1", "above_valence_band_eV": 5.73, "below_conduction_band_eV": 0.2}], "formation_energy_with_fermi_level_at_valence_band_top_eV": {"+1": -3.18, "-1": 8.29}, "formation_energy_with_fermi_level_in_mid_gap_eV": -0.21, "growth_for_these_energies": {"favours_the_defect": "most", "chemical_potentials_from_elements_at_0_K_eV": {"F": -5.83, "O": -5.52}, "in_equilibrium_with": ["solid Sr₄Al₁₄O₂₅ from the Materials Project", "solid SrAl₄ from the Materials Project", "solid Sr₂Al₃O₆F (structure by analogy)"]}}, "structure": {"cell": {"a": 4.883, "b": 21.936, "c": 8.404}, "sites": [["Sr", "4g", 0.0392, 0.1545, 0], ["Sr", "4g", 0.3818, 0.6386, 0], ["Al", "2a", 0, 0, 0], ["Al", "2c", 0, 0.5, 0], ["Al", "4e", 0, 0, 0.3331], ["Al", "8h", 0.0085, 0.4256, 0.321], ["Al", "8h", 0.1191, 0.286, 0.2054], ["O", "4g", 0.062, 0.2966, 0], ["O", "4g", 0.3294, 0.4551, 0], ["O", "4g", 0.3267, 0.0558, 0], ["O", "8h", 0.0033, 0.6537, 0.3187], ["O", "8h", 0.0246, 0.7843, 0.2629], ["O", "8h", 0.1504, 0.9513, 0.163], ["O", "8h", 0.1773, 0.5482, 0.1583]], "relaxed_in": "r²SCAN", "starting_structure": "a measured one from the Crystallography Open Database"}, "ground_state": {"method": "r²SCAN", "program": "our DFT code", "energy_above_hull_meV_per_atom": 0, "magnetic_order": "none"}, "notes_on_the_results": {"notes": ["Charges from +1 to −1 were calculated, in a supercell of 152 atoms whose images lie 9.7 Å apart. There, at one mean-value k-point, away from Γ, VASP relaxed 40 defect structures with PBEsol, and then, with r²SCAN, the best at each charge that the defect held. A relaxation stops, often at its first step in the second functional, once it is predicted to gain under 4 meV more in the first or 8 meV in the second, and that gain is counted. One that runs out of steps may have up to 50 meV left. The size correction (after Kumagai and Oba) uses a static permittivity of 9.9 to 11.2 by axis. Each of three sites of O had its own search through the charges. The numbers here are for the site O7, on which the defect costs least in PBEsol at a charge of +1. Of the seven sites that O has, only three were calculated.", "Aligned by the mean electrostatic potential, HSE06's valence-band top lies 0.83 eV below r²SCAN's, and its conduction-band bottom 0.16 eV above r²SCAN's, whose gap is 4.95 eV with the supercell's settings. Unless it is said below, a deep level stays put while those edges move, so its depth changes by that edge's shift.", "With r²SCAN, VASP also relaxed the states that are stable or nearly so in a larger supercell, of 304 atoms whose images lie 12.9 Å apart, and corrected them likewise. That changed their energies by −0.01 eV at +1 and +0.05 eV at −1. The results include those changes, while the structures and any other state's energy are the first cell's. Counting from the valence-band top, the first cell alone gave (+1/−1) unsettled at 5.70 eV.", "The level (+1/−1) is where those two charges cross, but the charge 0 may be stable between them, since the search for a trapped electron found only one that has at most a quarter of its orbital on any one atom, and whose depth this method can't give. Such a carrier can still be a small polaron that one atom shares with its neighbours. By r²SCAN or r²SCAN+rVV10, with the self-interaction taken out, most that we examined had over two thirds of their orbital on seven atoms. The charge of −1 may not be stable at all, since the state at a charge of 0 may lie lower.", "At a charge of +1, it has 3 Al at 1.78 to 2.11 Å and 1 Sr at 2.74 Å, where O had 3 Al at 1.74 to 1.91 Å and 1 Sr at 2.59 Å. At a charge of −1, it has 1 Al at 1.92 Å and 2 Sr at 2.31 to 2.39 Å, where O had 3 Al at 1.74 to 1.91 Å and 1 Sr at 2.59 Å (of which 2 Al are now 2.75 to 3.55 Å away), and lies 1.8 Å off the site.", "The levels on the other sites are only for information, and are from r²SCAN's energies in the first supercell, counted from HSE06's valence-band top. On O6 it costs 0.25 eV more in mid-gap, and has (+1/−1) unsettled at 5.49 eV. On O1 it costs 0.63 eV more in mid-gap, and has (+1/0) at 4.55 eV; (0/−1) unsettled at 5.34 eV. So a lower state on another site may have been missed.", "These further numbers aren't settled. A state at a charge of 0 isn't counted, since a carrier might trap itself more deeply. If it is counted, then by r²SCAN's own states, at +1, 0 and −1, (+1/0) lies 0.48 eV inside the conduction band. At a charge of 0 the search for a trapped electron found one that is bound by 0.68 eV, but only 16% of it lies on its leading atom. The distortion that traps the electron costs 2.33 eV, so that its light would peak at 2.92 eV.", "F₂ and O₂ are taken as no richer than at 1000 K and 1 bar, and all else is at 0 K. With the Fermi level less than 3.18 eV above the valence-band top its energy is below zero, so it would form until it had pushed the Fermi level back."]}, "run_times": {"this_property": ["Our DFT code, r²SCAN single point (76 atoms, 12 k-points): 35 s on 4 vCPUs (Intel Xeon 6975P-C).", "Our DFT code, HSE06 single point with band energies (76 atoms, 8 k-points, bands at 4 k-points): 5.3 min on 32 vCPUs (AMD EPYC).", "Our DFT code, r²SCAN single point with band energies (76 atoms, 24 k-points, bands at 4 k-points): 20 s on 16 vCPUs (AMD EPYC).", "Our DFT code, r²SCAN DFPT Γ-point phonons, permittivity and Born charges with their ground state (76 atoms, 12 k-points, further k-points of its own for the field's response): 8.7 min on 16 vCPUs (AMD EPYC).", "pydefect, finite-size charge corrections, 55 runs: 2 to 5 s each on 4 vCPUs, summing to 2.5 min.", "Its runs, timed or not, include those on the perfect crystal, and any on an element, but not those behind its hull of competing phases."]}}